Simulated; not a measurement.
{"formula": "Dy3Au3Sb4", "space_group": "I-43d", "property": "band gap", "method": {"name": "HSE06, without phonons or spin–orbit coupling, but for the values that name the coupling", "program": "our DFT code", "known_error": "In our tests on six semiconductors with 4f electrons in the core, HSE06's gap was narrower than the measured one, mostly an edge of absorption, by 0.35 eV on average and by up to 0.6."}, "notes": ["HSE06's band edges were sought on its k-mesh, at points where the ground state's bands lie at or near their edges, and where its own levels pointed to a narrower gap. So a place that symmetry doesn't fix is usually taken from those bands, and is only rough.", "Real 4f levels can lie within the gap, and absorb light below it.", "Coordinates of k are in the reciprocal axes of the conventional cell.", "The remaining notes are on the crystal's structure and ground state.", "Dy is calculated as trivalent, with its 4f electrons held in the core, so their moment and levels are left out. Its PAW file is pslibrary's, regenerated with an added f projector that was set by agreement with VASP.", "The ground state's values with spin–orbit coupling are our DFT code's without it, plus the changes that VASP finds in r²SCAN, since our DFT code can't add it with our PAW files that hold 4f electrons in the core."], "values": {"band_gap_eV": 0.95, "gap_type": "indirect", "valence_top_at": "near k = (0.29, 0.29, 0)", "conduction_bottom_at": "Γ", "least_direct_gap_eV": 1.13, "least_direct_gap_at": "Γ", "band_gap_with_spin_orbit_eV": 0.86, "least_direct_gap_with_spin_orbit_eV": 1.0}, "structure": {"cell": {"a": 9.878}, "sites": [["Dy", "12a", 0.375, 0, 0.25], ["Au", "12b", 0.875, 0, 0.25], ["Sb", "16c", 0.0874, 0.0874, 0.0874]], "relaxed_in": "r²SCAN", "starting_structure": "a calculated one from the Materials Project"}, "ground_state": {"method": "r²SCAN", "program": "our DFT code", "energy_above_hull_meV_per_atom": 0, "band_gap_eV": 0.78, "band_gap_with_spin_orbit_eV": 0.69, "magnetic_order_without_4f_moments": "none"}, "notes_on_the_results": {"notes": ["At their nearest, the two edges' k-points lie 0.26 Å⁻¹ apart.", "The gap with spin–orbit coupling is HSE06's, less the 0.09 eV that the coupling takes from the gap in VASP's r²SCAN on this structure. That is only an estimate. The least direct gap with it is estimated in the same way. The coupling can't be added in our DFT code, since our PAW files with 4f electrons in the core are only scalar-relativistic."]}, "run_times": {"this_property": ["Our DFT code, HSE06 single point with band energies (20 atoms, 32 k-points, bands at 1 k-point): 3.8 min on 16 vCPUs (AMD EPYC)."]}}